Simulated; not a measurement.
{"formula": "Fe2CuAl", "space_group": "F-43m", "property": "Bader charges", "method": {"name": "r²SCAN, with Bader's analysis of the density", "program": "our DFT code", "known_error": "In our tests on over 100 crystals, our DFT code's and VASP's mean charges of an element differed by 0.01 e in the median, and by about 0.3 e at most, in perchlorates, where our DFT code's match a calculation with all the electrons."}, "notes": ["Sites are numbered by element in the order of the structure's list, and are given only where an element's atoms differ by 0.05 e or more.", "A Bader charge is not an oxidation state: in a salt it's usually smaller, and in an alloy it also counts how the atoms share the space.", "Our own script averages the atoms' charges, and gives any maximum of the density on a bond between two like atoms of a non-metal or metalloid to those atoms.", "Electrons between the atoms, as in an electride, count as an atom's unless the density has a maximum there.", "The remaining notes are on the crystal's structure and ground state.", "r²SCAN puts the magnetic metals Cr, Fe and Co too low in energy beside many of their compounds, so one that has been made can seem unstable, most of all where that element is among its competing phases.", "r²SCAN can give a metal moments that are too large, or that the real one lacks, and can choose the wrong order."], "structure": {"cell": {"a": 5.799}, "sites": [["Fe", "4a", 0, 0, 0], ["Fe", "4c", 0.25, 0.25, 0.25], ["Cu", "4b", 0.5, 0.5, 0.5], ["Al", "4d", 0.75, 0.75, 0.75]], "relaxed_in": "r²SCAN", "starting_structure": "a calculated one from the Open Quantum Materials Database"}, "values": {"mean_charges_e": {"Fe": -0.33, "Cu": -0.91, "Al": 1.57}, "charges_of_unlike_sites_e": {"Fe1": -0.78, "Fe2": 0.12}, "mean_basin_volumes_Å3": {"Fe": 13.5, "Cu": 14.7, "Al": 7.1}}, "ground_state": {"method": "r²SCAN", "program": "our DFT code", "energy_above_hull_meV_per_atom": 81, "magnetic_order": "ferromagnetic"}, "run_times": {"this_property": ["Our DFT code, r²SCAN single point with Bader charges (4 atoms, 16×16×16 k-mesh, spin-polarised): 49 s on 4 vCPUs (Intel Xeon)."]}}